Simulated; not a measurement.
{"film": "amorphous InGaZnO₄ of low density (5.53 g/cm³)", "defect": "one added H", "method": "Plane-wave PAW DFT in VASP 6.6.1, with the potentials In_d, Ga_d_GW, Zn, O and H, at 450 eV, in a periodic amorphous cell of about 72 metal atoms, made self-consistent at the one k-point (¼, ¼, ¼). Each run begins with a rough one in PBEsol, which in a charged cell gives a BRMIX warning, as it starts from neutral atoms. Every run is a single point at a structure that r²SCAN relaxed in our DFT code, in a cell that a learned potential had quenched. A defect's structure is a minimum from a search about one site. It needn't be the lowest there, nor its charge the stable one. The cell has one defect for about 100 O, and a uniform background cancels any charge. Its O are matched to the perfect film's by the least movement, which also names any vacant site, and a distance from the defect is from the nearest of that site and its H. r²SCAN and LAK are meta-GGAs, and HSE06 is a screened hybrid. A quadrupole coupling, as NMR sees it, is C_Q = eQV_zz/h, where V_zz is the largest principal value in size of the electric field gradient at the nucleus, with the atoms at rest and no spin. η is that tensor's asymmetry, from 0 to 1, and near 1 the sign of C_Q means little. Q is 2.85783 for ²H, −25.58 for ¹⁷O, 772 for ¹¹⁵In, 107 for ⁷¹Ga and 122 for ⁶⁷Zn, in mb (Pyykkö, Mol. Phys. 116, 1328, 2018), the last good to 8%. The cores are frozen, so their polarisation is left out. The atoms described are any H, any hydroxyl's O, the nearest metal to any H on metal and, where electrons are trapped, the nearby metal or pair of metals whose spheres gain most s electrons in r²SCAN. Beside an H, those must also match the metals that hold the electrons in our DFT code. If that leaves no O or no metal, the most changed one is added, which is that within 4 Å whose 1s level the defect moves most, up or down. In, Ga and Zn count as bonded to O within 2.65, 2.35 and 2.5 Å, and to H within 2.45, 2.2 and 2.25, and H to O within 1.3.", "film's_making": "The film is modelled by 8 cubic, periodic and stoichiometric cells of 168 atoms, with no surface and no hydrogen of their own. A learned potential cooled each from a melt, at 10 K/ps from 1,900 to 700 K, in a swollen box that it then released, which left it less dense, with wider voids. r²SCAN relaxed the cells to zero pressure, though a cube keeps a shear stress of about 1 GPa, and aged them: it put a vacancy (neutral, and +2) or a proton at each O, or a hydride beside each metal atom, relaxed, undid that and relaxed again, and kept any form that was over 0.04 eV lower with no O–O or metal–metal bond. A wider search can still find lower ones. A sputtered or ALD film isn't made so, and its structure may differ.", "known_errors": "Against PySCF's r²SCAN with all electrons in 11 small molecules, the gradients at In, Ga and Zn were on average 10 to 12% too small with the usual potentials, and 2 to 4% with semicore ones, which free the next s and p shells. With either they were about 4% too small at O, and 3% too large at H. In four cells of amorphous InGaZnO₄, semicore potentials raised In's by 10%, Ga's by 9% and Zn's by 4%. No value here is corrected for that. In five defects' cells with the usual potentials, a cutoff of 600 eV or four k-points moved an element's in r²SCAN by under 1% on average. No larger cell was tried, and no second code has repeated a film.", "lab_check": "Against seven measured couplings of Zn, Ga and O in crystalline oxides and hydroxides, r²SCAN's median miss was 20%, which misses our bar of 15%, LAK's 20% and HSE06's 18%. r²SCAN's were 20 to 26% too small at three Ga, 43% at the one Zn, and up to 17% too large at three O. With semicore potentials, which we tried afterwards, its median miss was 18%. We found none at In or H, or in a film.", "series": "Quadrupole couplings: added H atoms in amorphous InGaZnO₄ of low density (5.53 g/cm³)", "cell": {"name": "cell 8, site 142", "atoms_with_no_defect": "In24 Ga24 Zn24 O96", "side_Å": 13.19, "film's_density_g/cm³": 5.53}, "charge": "−1", "hydrogen_is": "a hydroxyl", "atoms_within_4_Å_of_the_defect_or_described_below,_by_their_numbers_in_this_cell,_xyz_in_Å": "H 168: 0.00 0.00 0.00; O 147: -0.59 -0.14 0.82; O 97: 1.01 0.11 -1.18; Ga 36: 0.50 0.36 2.29; Ga 34: -2.17 -1.19 0.27; Zn 51: 0.28 -1.51 -2.00; Zn 58: 0.62 1.65 -2.09; O 75: 2.22 0.03 1.73; O 142: -1.42 -2.12 -1.21; O 124: -2.59 0.77 -0.86; In 20: 2.69 -0.94 -0.15; O 100: 1.36 -2.47 -0.64; O 160: 0.86 2.19 2.23; O 134: -1.64 -2.70 1.54; O 159: -0.68 3.01 -1.78; O 93: -0.15 -0.83 3.57; O 99: -2.94 -0.46 2.17; In 14: -2.24 2.97 -0.39; Zn 70: 2.70 2.02 1.68; Ga 39: -1.73 -1.62 3.03; Ga 46: -2.62 0.67 -2.74; In 3: -2.66 1.69 2.65; In 1: -0.47 3.80 2.48", "about_this_form": ["Its H is bonded as at charge +1, and metals nearby trap the two further electrons. Except in Ga-rich films with no In, such forms nearly always lie over their site's form at +1 in HSE06, even with the Fermi level at the conduction edge.", "The film doesn't go back once this defect is undone, so its changes include a lasting rearrangement."], "nuclei": [{"nucleus": "²H of atom 168", "is": "a hydroxyl's H", "neighbours_(and_how_many_O_each_metal_has)": "nearest O at 1.021 and 1.56 Å; its O has Ga at 1.90 Å (4 O), Ga at 1.97 Å (6 O)", "C_Q_MHz": {"r²SCAN": 0.149, "LAK": 0.145, "HSE06": 0.148}, "η": {"r²SCAN": 0.18, "LAK": 0.19, "HSE06": 0.18}}, {"nucleus": "¹⁷O of atom 147", "is": "a hydroxyl's O", "neighbours_(and_how_many_O_each_metal_has)": "Ga at 1.90 Å (4 O), Ga at 1.97 Å (6 O); H at 1.021 Å", "from_the_defect_Å": 1.02, "in_the_perfect_film": "In at 2.08 Å (5 O), In at 2.12 Å (5 O), In at 2.13 Å (5 O)", "moved_from_there_Å": 2.59, "in_the_perfect_film_in_r²SCAN": {"C_Q_MHz": 3.87, "η": 0.66}, "C_Q_MHz": {"r²SCAN": 7.08, "LAK": 6.87, "HSE06": 7.24}, "η": {"r²SCAN": 0.11, "LAK": 0.2, "HSE06": 0.1}}, {"nucleus": "¹¹⁵In of atom 3", "is": "a metal with a share of the trapped electrons", "neighbours": "O at 2.14, 2.18 and 2.22 Å; nearest metal In at 3.05 Å", "from_the_defect_Å": 4.12, "in_the_perfect_film": "O at 2.07, 2.08, 2.14, 2.18 and 2.27 Å; nearest metal Zn at 3.02 Å", "moved_from_there_Å": 0.79, "s_electrons_gained_in_r²SCAN": 0.21, "in_the_perfect_film_in_r²SCAN": {"C_Q_MHz": 168, "η": 0.76}, "C_Q_MHz": {"r²SCAN": -180, "LAK": -193, "HSE06": -195}, "η": {"r²SCAN": 0.57, "LAK": 0.52, "HSE06": 0.57}}, {"nucleus": "¹¹⁵In of atom 1", "is": "a metal with a share of the trapped electrons", "neighbours": "O at 2.07, 2.10, 2.13 and 2.15 Å; nearest metal In at 3.05 Å", "from_the_defect_Å": 4.56, "in_the_perfect_film": "O at 2.06, 2.11, 2.12, 2.13 and 2.18 Å; nearest metal In at 3.21 Å", "moved_from_there_Å": 0.15, "s_electrons_gained_in_r²SCAN": 0.05, "in_the_perfect_film_in_r²SCAN": {"C_Q_MHz": -193, "η": 0.48}, "C_Q_MHz": {"r²SCAN": -110, "LAK": -112, "HSE06": -117}, "η": {"r²SCAN": 0.91, "LAK": 0.88, "HSE06": 0.9}}], "other_atoms_within_4_Å": {"columns": "the atom (and its neighbours), its distance from the defect in Å, C_Q in MHz in the perfect film in r²SCAN, the same here in r²SCAN, LAK and HSE06, and η here in r²SCAN", "rows": ["O 97 (InZn2) 1.56 4.77 3.27 3.02 3.43 0.69", "Ga 36 (4 O) 2.37 22.5 -16.6 -16.6 -17.4 0.57", "Ga 34 (6 O, was 5 O) 2.49 -13.4 17.4 17.8 18.0 0.55", "Zn 51 (4 O) 2.53 21.2 17.3 17.7 17.7 0.67", "Zn 58 (3 O, was 4 O) 2.74 19.6 52.9 53.7 53.9 0.36", "O 75 (InGaZn2) 2.82 -2.25 -1.52 1.40 -1.70 0.88", "O 142 (Ga2Zn2) 2.82 -2.62 -2.31 -2.20 -2.40 0.99", "O 124 (In2Ga2, was InGa2) 2.83 3.19 2.50 2.38 2.52 0.90", "In 20 (6 O) 2.85 -130 -161 -159 -169 0.73", "O 100 (InGaZn) 2.89 4.12 4.01 3.59 4.24 0.71", "O 160 (InGaZn) 3.24 5.72 5.07 4.59 5.30 0.39", "O 134 (Ga3) 3.52 5.41 5.69 5.24 5.92 0.56", "O 159 (In2Zn) 3.56 5.03 4.79 4.48 4.96 0.35", "O 93 (InGa2) 3.67 5.66 5.47 5.01 5.75 0.20", "O 99 (InGa2Zn) 3.68 3.44 1.85 1.84 1.93 0.11", "In 14 (5 O) 3.74 -253 -163 -162 -172 0.78", "Zn 70 (3 O, was 4 O) 3.77 45.2 43.2 43.9 44.1 0.87", "Ga 39 (4 O) 3.85 14.9 12.4 12.4 12.9 0.19", "Ga 46 (4 O) 3.85 22.2 13.9 13.9 14.7 0.81"]}, "run_times": ["r²SCAN ground state, with core levels and field gradients, in VASP, 2 runs (168 to 169 atoms): 594 to 925 s each on 16 vCPUs (AMD EPYC, Intel Xeon).", "LAK ground state, with core levels and field gradients, in VASP (169 atoms): 752 s on 16 vCPUs (Intel Xeon).", "HSE06 ground state, with core levels and field gradients, in VASP (169 atoms): 2,883 s on 16 vCPUs (Intel Xeon)."]}